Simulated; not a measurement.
{"formula": "Mn3FeS4", "space_group": "P-43m", "property": "band gap and magnetic moments under pressure", "method": {"name": "r²SCAN, from cells of slightly less and more volume with the shape and atoms relaxed, at 0 K", "program": "dft", "known_error": "In our tests of r²SCAN on nine mostly stiff crystals without moments, the gap's dE/d ln V was on average 1.0 eV from the measured one and its dE/dP 7 meV per GPa, though a soft crystal's error per GPa can be many times that, and those tests say nothing of a magnet's slopes."}, "notes": ["The remaining notes are on the crystal's structure and ground state.", "r²SCAN's large moments can open a gap in a chalcogenide or pnictide of Fe, Co or Ni that is really a metal, as FeSe is, though a real gap may also be over twice as wide.", "r²SCAN can choose the wrong magnetic order, or give one to a crystal that really has none."], "caution": "Some of these results are doubtful; see the notes after them.", "structure": {"cell": {"a": 5.613}, "sites": [["Mn", "3c", 0, 0.5, 0.5], ["Fe", "1b", 0.5, 0.5, 0.5], ["S", "4e", 0.2606, 0.2606, 0.2606]], "relaxed_in": "r²SCAN", "starting_structure": "a calculated one from the Open Quantum Materials Database"}, "values": {"gap_slope_with_pressure_meV_per_GPa": -21.6, "gap_slope_with_log_volume_eV": 0.62, "least_direct_gap_slope_with_log_volume_eV": 0.12, "log_moment_slope_with_log_volume": 0.27, "hydrostatic_bulk_modulus_GPa": 28.5}, "ground_state": {"method": "r²SCAN", "program": "dft", "energy_above_hull_meV_per_atom": 91, "band_gap_eV": 0.36, "magnetic_order": "ferrimagnetic"}, "notes_on_the_results": {"notes": ["With 1% less and more volume (steps of 0.01 in ln V), and the shape and atoms relaxed, in the same magnetic order, the pressure changes by +0.29 and −0.28 GPa, which is a bulk modulus of 28.5 GPa.", "The r²SCAN gap changes by −6 meV when squeezed and by +6 meV when stretched, so dE/d ln V is 0.62 eV and dE/dP is −21.6 meV per GPa.", "The least direct gap changes by −1 meV when squeezed and by +1 meV when stretched, so its dE/d ln V is 0.12 eV and its dE/dP is −4.4 meV per GPa.", "The integral of the spin density's size, which is 2.11 μB per atom, changes by −0.27% when squeezed and by +0.26% when stretched, so d ln m/d ln V is 0.27. The net moment doesn't change.", "Its elastic constants didn't settle whether the structure is mechanically stable, and these results are for it with its symmetry kept.", "A slope of under 1 eV in the volume is within the method's error, so even its sign is unsure.", "The remaining notes are on the crystal's structure and ground state.", "In its magnetic order, a distortion strains the crystal by up to 1.4% and shifts atoms by up to 0.02 Å, which is averaged out in the structure that is given."]}, "run_times": {"this_property": ["r²SCAN relaxation in a fixed cell, 5 runs (8 atoms, 250 k-points, spin-polarised): from 6 s (1 step) to 21 s (4 steps) on 16 vCPUs (AMD EPYC), summing to 64 s.", "r²SCAN single point with band energies, 3 runs (8 atoms, 250 k-points, spin-polarised): from 26 s (bands at 30 k-points) to 29 s (bands at 35 k-points) on 4 vCPUs (AMD EPYC), summing to 82 s.", "Together these used 23 vCPU-minutes."]}}